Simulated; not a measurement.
{"conductor": "CuAl2 (θ phase)", "boundary": "(211) twin boundary", "disorientation_deg": 68, "guest": "S in place of Al", "series": ["The resistance that guests add to the (211) twin boundary of CuAl2 (θ phase)", "The resistance that S adds to conductors' grain boundaries"], "method": "Landauer transmission at zero bias between two semi-infinite perfect crystals, from plane-wave PAW DFT in our DFT code, in r²SCAN, PBEsol and LAK (the meta-GGA of Lebeda, Aschebrock and Kümmel), all on one structure. The junction's potential comes from a slab of 120 atoms, with about 15 Å or more of each crystal, k-points that span 38 Å or more, a Gaussian smearing of 0.1 eV and no search for lower electronic states. Each crystal's potential comes from a bulk run of its own. The plane waves fade out smoothly around 450 eV in r²SCAN, 360 eV in PBEsol and 570 eV in LAK. The conductance per area, G, is averaged over the electrons' energies at 300 K, with the atoms at rest, and is summed over 972 inequivalent k-points in r²SCAN, which the program refined. With G₁ and G₂ the perfect crystals' ballistic conductances, the specific resistance is 1/G − (1/G₁ + 1/G₂)/2, a formula that takes the arriving electrons' directions to be randomised. 1 fΩ m² is 10⁻¹⁵ Ω m². Those sizes and methods are of the cell with 2.71 guests per nm². The clean boundary has the same cutoffs, in its own repeat.", "structure_found_by": "The clean boundary is flat, ordered and at 0 K. 873 trials on interatomic potentials, ranked by the learned potential PET-MAD, proposed its forms, at the crystal's own composition. r²SCAN relaxed the best in a periodic bicrystal, whose boundaries are about 14 Å apart, and this is the lowest that ended soundly, or the simplest that ties with it. It was then set between two perfect crystals at r²SCAN's lattice, which were held at the offset of that bicrystal's grains, and r²SCAN relaxed the 19 Å between them again, in a slab with about 7 Å or more of each. At 1.36 guests per nm², a learned potential proposed the guest's sites, r²SCAN relaxed 10 of them, and the lowest sound one was taken. Each denser cell starts from that site in a smaller repeat, with no new search, so it needn't be the lowest form at its coverage, and whether it would form wasn't calculated. Every cell was relaxed as a bicrystal with guests at one of its two boundaries, whose grains could part and slide, and then between perfect crystals as the clean one was. The guests are an ordered array, and not a random one. The dilute guest had no moment over 0.1 μB, so no cell has spin.", "tests": "On 15 ordered grain boundaries in 11 conductors, 25 Å of each crystal in the slab changed the resistance by at most 0.5%. Relaxing a region about 10 Å thicker around each of those boundaries changed its resistance by at most 2%. As a second code, SIESTA with TBtrans repeated 200 of our smaller ordered boundaries in PBEsol, on the same structures and by the same formula. Of those, 95 had a guest, and 183 were drawn at random. It gave no result on 2 more. Our DFT code's whole resistance differed from SIESTA's by a median 1.3%, and by at most 20%. In seven null tests, in which the guest was the host's own atom in a shaken supercell, the resistance came within 1.5% of the clean boundary's, and our margin for a real change is twice that. Without the refined run, what the guests add in the main method moved by a median 0.2% of the clean boundary's resistance, and by at most 3%, in 51 cells of 19 cases. A null test at copper's coherent twin was then 3.6% off, so without that run the margin is 7% at a boundary that reflects under a tenth.", "lab_check": "We found no usable measurement of what a known amount of an impurity adds to a boundary's resistance. On elemental metals' clean boundaries this method missed its lab check, as in earlier studies, since real polycrystals resisted up to several times as much.", "doubts": ["Some of these results are doubtful; see the notes after them."], "the_dilute_site": {"about": "In r²SCAN, PBEsol and RPBE, on r²SCAN's structures, scaled to each method's lattice, at a fixed length and at 0 K. A negative energy favours the boundary over the guest's lowest such site in the bulk. In 20 tests, twice the area moved such an energy by about 0.04 eV on average (3 to 6% of the mean size), and by 0.2 eV at most. The lab check above isn't of these energies.", "sort": "in place of Al", "distance_from_the_boundary's_plane_A": 2.06}, "by_coverage": [{"guests_per_nm2": 1.36, "guests'_spacing_along_their_rows_and_between_those_A": [8.4, 8.8], "doubts": ["Some of these results are doubtful; see the notes after them."], "results": {"r²SCAN": {"specific_resistance_fOhm_m2": 1.06, "conductance_per_fOhm_m2": 0.4728, "perfect_crystal's_ballistic_conductance_per_fOhm_m2": 0.952, "percent_of_channels_reflected": 50.3, "program's_estimate_of_the_k_sum's_error_in_the_conductance_percent": 0.8}, "PBEsol": {"specific_resistance_fOhm_m2": 1.0, "conductance_per_fOhm_m2": 0.4957, "perfect_crystal's_ballistic_conductance_per_fOhm_m2": 0.988, "percent_of_channels_reflected": 49.8, "program's_estimate_of_the_k_sum's_error_in_the_conductance_percent": 0.8}, "LAK": {"specific_resistance_fOhm_m2": 1.1, "conductance_per_fOhm_m2": 0.4602, "perfect_crystal's_ballistic_conductance_per_fOhm_m2": 0.933, "percent_of_channels_reflected": 50.7, "program's_estimate_of_the_k_sum's_error_in_the_conductance_percent": 0.8}}, "clean_boundary's_specific_resistance_fOhm_m2": {"r²SCAN": 0.914, "PBEsol": 0.867, "LAK": 0.948}, "added_resistance_fOhm_m2": {"r²SCAN": 0.151, "PBEsol": 0.138, "LAK": 0.154}, "added_as_percent_of_the_clean": {"r²SCAN": 17, "PBEsol": 16, "LAK": 16}, "agreement": "All 3 methods with a value have it raise the resistance, by 16% to 17%.", "in_r²SCAN": {"guest's_neighbours_within_1.25_times_its_shortest_bonds_A": {"Cu": [2.34, 2.41], "Al": [2.37, 2.39, 2.39, 2.94]}, "widening_over_the_clean_boundary_A": 0.04, "grains'_slide_from_the_start_A": 0.1, "largest_change_in_a_distance_under_3.5_A_from_the_start_A": 0.05, "guest's_Bader_charge_e": "left out, as the program doubted its basins"}, "notes_on_the_results": {"doubts": ["In r²SCAN and PBEsol and LAK this cell or the clean one lacks the second, refined self-consistent run, so their difference is less sure."]}}, {"guests_per_nm2": 2.71, "guests'_spacing_along_their_rows_and_between_those_A": [4.9, 7.6], "doubts": ["Some of these results are doubtful; see the notes after them."], "results": {"r²SCAN": {"specific_resistance_fOhm_m2": 1.21, "conductance_per_fOhm_m2": 0.4426, "perfect_crystal's_ballistic_conductance_per_fOhm_m2": 0.952, "percent_of_channels_reflected": 53.5, "program's_estimate_of_the_k_sum's_error_in_the_conductance_percent": 0.7}, "PBEsol": {"specific_resistance_fOhm_m2": 1.14, "conductance_per_fOhm_m2": 0.4651, "perfect_crystal's_ballistic_conductance_per_fOhm_m2": 0.988, "percent_of_channels_reflected": 52.9, "program's_estimate_of_the_k_sum's_error_in_the_conductance_percent": 0.7}, "LAK": {"specific_resistance_fOhm_m2": 1.25, "conductance_per_fOhm_m2": 0.431, "perfect_crystal's_ballistic_conductance_per_fOhm_m2": 0.933, "percent_of_channels_reflected": 53.8, "program's_estimate_of_the_k_sum's_error_in_the_conductance_percent": 0.7}}, "clean_boundary's_specific_resistance_fOhm_m2": {"r²SCAN": 0.914, "PBEsol": 0.867, "LAK": 0.948}, "added_resistance_fOhm_m2": {"r²SCAN": 0.295, "PBEsol": 0.271, "LAK": 0.3}, "added_as_percent_of_the_clean": {"r²SCAN": 32, "PBEsol": 31, "LAK": 32}, "agreement": "All 3 methods with a value have it raise the resistance, by 31% to 32%.", "in_r²SCAN": {"guest's_neighbours_within_1.25_times_its_shortest_bonds_A": {"Cu": [2.35, 2.41], "Al": [2.36, 2.38, 2.39, 2.91]}, "widening_over_the_clean_boundary_A": 0.08, "grains'_slide_from_the_start_A": 0.24, "largest_change_in_a_distance_under_3.5_A_from_the_start_A": 0.22, "guest's_Bader_charge_e": -1.63}, "notes_on_the_results": {"doubts": ["In r²SCAN and PBEsol and LAK this cell or the clean one lacks the second, refined self-consistent run, so their difference is less sure."]}}], "the_boundary": {"about": "In r²SCAN, for the clean boundary in the periodic bicrystal. A bond joins unlike atoms within 3.2 Å. An atom is disturbed if its neighbours lie, as a root mean square, over a tenth of the shortest bond from their places in either grain.", "lattice_constants_A": [6.001, 6.001, 4.8], "energy_J_m2": 0.283, "excess_volume_A3_per_A2": 0.0, "repeat's_area_A2": 36.9, "the_boundary's_plane_is": "no mirror or glide plane", "disturbed_atoms_per_nm2": 35.2, "net_bonds_missing_per_nm2": 2.7, "shortest_distances_A": {"bicrystal": {"Al–Al": 2.63, "Al–Cu": 2.45, "Cu–Cu": 2.38}, "bulk": {"Al–Al": 2.7, "Al–Cu": 2.56, "Cu–Cu": 2.4}}}, "structure_at_2.71_guests_per_nm2": {"guest's_place_among_the_atoms_between_counted_from_0": 18, "repeat_in_the_plane_A": [[7.6847, 0.0, 0.0], [0.8445, 4.8015, 0.0]], "lower_crystal": {"fills_the_heights_below_A": 4.821, "vectors_A": [[0.8445, 4.8015, 0.0], [-7.6847, 0.0, 0.0], [-3.8423, -1.8753, 2.3425]], "atoms_A": [["Cu", 8.476, 4.693, 6.578], ["Cu", 6.977, 6.156, 7.749], ["Al", 12.315, 5.293, 8.283], ["Al", 6.98, 3.68, 8.387], ["Al", 9.971, 3.149, 7.962], ["Al", 9.323, 5.824, 8.708]]}, "atoms_between_A": [["Cu", 2.3, 3.238, 5.4], ["Al", 5.291, 0.231, 5.618], ["Al", 7.643, 2.372, 5.925], ["Al", 2.304, 0.758, 6.046], ["Al", 4.636, 2.916, 6.371], ["Cu", 8.485, 4.699, 6.583], ["Cu", 6.138, 1.379, 7.736], ["Al", 2.3, 3.187, 7.97], ["Al", 3.771, 0.498, 8.287], ["Al", 6.978, 3.701, 8.357], ["Al", 0.877, 1.027, 8.673], ["Cu", 4.62, 2.826, 8.93], ["Cu", 3.121, 4.27, 10.174], ["Al", 6.315, 1.344, 10.174], ["Al", 0.721, 3.413, 10.641], ["Al", 3.01, 1.838, 10.669], ["Al", 5.407, 3.856, 11.062], ["Cu", 0.77, 0.916, 11.352], ["S", 4.854, 1.177, 12.046], ["Cu", 6.858, 2.453, 12.471], ["Al", 3.103, 4.138, 12.82], ["Al", 8.045, 4.594, 13.193], ["Al", 1.427, 1.982, 13.492], ["Cu", 5.471, 4.302, 13.68], ["Cu", 7.125, 2.975, 14.899], ["Al", 3.309, 1.011, 15.157], ["Al", 1.814, 3.783, 15.514], ["Al", 6.214, 0.652, 15.621], ["Al", 4.786, 3.164, 15.846], ["Cu", 0.963, 1.464, 16.039], ["Cu", 3.288, 4.739, 17.251], ["Al", 7.139, 2.984, 17.447], ["Al", 4.773, 0.799, 17.847], ["Al", 2.452, 2.409, 17.91], ["Al", 0.117, 0.311, 18.194], ["Cu", 4.798, 3.272, 18.419], ["Cu", 6.314, 1.823, 19.591], ["Al", 2.465, 0.015, 19.803], ["Al", 0.969, 2.679, 20.134], ["Al", 6.309, 4.29, 20.231], ["Al", 3.963, 2.144, 20.551], ["Cu", 0.126, 0.354, 20.762], ["Cu", 2.471, 3.687, 21.932], ["Al", 6.318, 1.896, 22.145], ["Al", 4.815, 4.553, 22.471], ["Al", 1.63, 1.358, 22.572], ["Al", 7.812, 4.027, 22.894], ["Cu", 3.973, 2.229, 23.109]], "upper_crystal": {"fills_the_heights_above_A": 23.692, "vectors_A": [[-0.8445, -4.8015, 0.0], [7.6847, 0.0, 0.0], [3.8423, 1.8753, 2.3425]], "atoms_A": [["Cu", 0.127, 0.349, 20.763], ["Cu", 1.626, -1.114, 21.935], ["Al", -3.712, -0.251, 22.468], ["Al", 1.623, 1.362, 22.573], ["Al", -1.369, 1.893, 22.147], ["Al", -0.721, -0.782, 22.893]]}}, "notes_on_the_results": {"doubts": ["Its disturbed atoms lie in separate layers, or spread over more than 9 Å, so it may include a fault beside the named boundary, and its values are those of the whole."]}, "run_times": ["r²SCAN relaxation between two leads, in our DFT code (84 atoms): 11 s on one H200.", "r²SCAN relaxation of a bicrystal and its third vector, in our DFT code, 2 runs (144 atoms): 93 to 108 s each on 32 vCPUs (AMD EPYC 9755, Intel Xeon).", "r²SCAN relaxation between two leads, in our DFT code, 2 runs (84 to 168 atoms): 53 to 96 s each on 32 vCPUs (AMD EPYC, Intel Xeon).", "r²SCAN transmission in our DFT code, 3 runs (120 to 240 atoms): 1,718 to 3,080 s each on 32 vCPUs (AMD EPYC, AMD EPYC 9755, Intel Xeon).", "PBEsol transmission in our DFT code, 3 runs (120 to 240 atoms): 1,249 to 2,435 s each on 32 vCPUs (Intel Xeon).", "LAK transmission in our DFT code, 3 runs (120 to 240 atoms): 1,526 to 9,179 s each on 32 vCPUs (AMD EPYC, AMD EPYC 9755, Intel Xeon).", "r²SCAN relaxation of a bicrystal and its third vector, in our DFT code, 2 runs (72 atoms): 87 to 139 s each on 16 vCPUs (AMD EPYC 9755, Intel Xeon)."]}